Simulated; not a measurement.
{"formula": "NpIr2", "space_group": "Fd-3m", "property": "electric field gradients and quadrupole couplings", "method": {"name": "r²SCAN", "program": "dft", "known_error": "These runs use the DFT code's usual PAW data, as the ground state did."}, "notes": ["The gradients are for atoms at rest. Vzz is the tensor's principal value of largest size. A coupling is the size of eQVzz/h, for the isotope's tabulated quadrupole moment Q (Stone, IAEA, INDC(NDS)-0833, 2021).", "Spin–orbit coupling is left out, which can move the gradients at and beside Np and Ir. In our tests it moved some heavy elements' by next to nothing, and Bi's in Bi₂Se₃ by over half.", "The gradients are those of the magnetic state, whose order, uneven filling of the orbitals or slight distortion can give a site a gradient or an asymmetry that the structure's symmetry forbids. Where it makes a site's atoms differ, the largest is given. An NQR line leaves out the hyperfine field of that order, which would split it.", "The remaining notes are on the crystal's structure and ground state.", "A partly filled 5f shell has several states in r²SCAN, and a calculation can end in one that is up to 0.1 eV per atom above the lowest, with another gap and another ranking of the magnetic orders. In our tests, r²SCAN's volumes for metals with moments on uranium, plutonium or americium ran from 6% too small to 15% too large.", "The ground state's moments on neptunium are the spins alone, without the orbital moments that spin–orbit coupling brings. The real moments on neptunium, and their order, may be quite different, and in many such metals they vanish.", "DFT can miss strong correlation in the 5f bands of neptunium, so the real states at the Fermi level may be quite different.", "r²SCAN can give a metal moments that are too large, or that the real one lacks, and can choose the wrong order."], "values": {"sites": {"Np": {"Vzz_1e21_V_per_m2": 0.0}, "Ir": {"Vzz_1e21_V_per_m2": -25.7, "asymmetry": 0.0, "Vzz_axis": "along ⟨111⟩", "isotope": "191Ir", "quadrupole_coupling_size_MHz": 507, "highest_NQR_line_MHz": 253}}}, "structure": {"origin_choice": 2, "cell": {"a": 7.569}, "sites": [["Np", "8a", 0.125, 0.125, 0.125], ["Ir", "16d", 0.5, 0.5, 0.5]], "relaxed_in": "r²SCAN", "starting_structure": "a measured one from the Crystallography Open Database"}, "ground_state": {"method": "r²SCAN", "program": "dft", "energy_above_hull_meV_per_atom": 0, "magnetic_order": "ferromagnetic"}, "notes_on_the_results": {"notes": ["Among the atoms of Ir, Vzz lies along 4 different directions.", "By Löwdin's projections in the DFT code, Ir's d orbitals hold 7.88 electrons, and dxy + dx²−y² − (dxz + dyz)/2 − dz² is +0.13, with z along the axis of Vzz. These counts move charge from anions to cations, so they compare only between sites with like neighbours, and to about 0.03 electron. A positive imbalance makes Vzz more positive, but uneven p orbitals, which aren't counted, often outweigh it.", "The gradient at Ir is less sure than the known error says."]}, "run_times": {"this_property": ["r²SCAN single point with electric field gradients (6 atoms, 15×15×15 k-mesh, spin-polarised): 64 s on 4 vCPUs (Intel Xeon).", "r²SCAN single point with electric field gradients on a coarser k-mesh as a check (6 atoms, 12×12×12 k-mesh, spin-polarised): 2.2 min on 4 vCPUs (Intel Xeon).", "r²SCAN single point (6 atoms, 1,024 k-points, spin-polarised): 37 s on 4 vCPUs (AMD EPYC).", "Together these used 16 vCPU-minutes."]}}